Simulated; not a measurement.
{"formula": "Li6AuCd5", "space_group": "Immm", "property": "orbital make-up of the electronic states", "method": {"name": "r²SCAN, with Löwdin's projections of the states", "program": "our DFT code", "known_error": "In our tests on 61 crystals, our DFT code and VASP agreed within 0.05 eV on a centre and 1 point on a share nine times in ten, but another choice of orbitals often changes a share by 10 to 60% of itself, and typically moves a centre by 0.1 eV, or by 0.3 for an early metal's d and 0.7 for a metal's p."}, "notes": ["Our DFT code projects the states on free atoms' orbitals, made orthogonal by Löwdin's method, and our own script averages over energy, so counts and shares are approximate.", "A shell's centre is the mean energy of the middle 80% of its filled states, over all its element's atoms, and its marks are the means around their 10% and 90% points. Its count includes its share of the bonds, so a formally empty shell has one too.", "In our tests against measurement (in arXiv:1505.05245 and arXiv:2007.11150), r²SCAN put the d states of Zn and Cd 1.6 to 3.2 eV too high.", "Energies are from the Fermi level, and states are counted down to −12 eV, or −17 for Cd 4d. A shell may have gaps between its marks, so its centre is a mean and needn't be a level. Weight in a distant band can pull a mark far out, and the centre too.", "Densities of states are of both spins, and are converged to about 5%, except beside narrow peaks and in dips. Those at the Fermi level are averaged over about 0.1 eV, so beside a steep edge they take in its tail.", "These states are calculated without spin–orbit coupling, which would split Au 5d."], "caution": "Some of these results are doubtful; see the notes after them.", "structure": {"cell": {"a": 4.576, "b": 6.561, "c": 13.743}, "sites": [["Li", "4g", 0, 0.2296, 0], ["Li", "8l", 0, 0.2604, 0.34], ["Au", "2b", 0, 0.5, 0.5], ["Cd", "2c", 0.5, 0.5, 0], ["Cd", "4i", 0, 0, 0.1723], ["Cd", "4j", 0.5, 0, 0.3352]], "relaxed_in": "r²SCAN", "starting_structure": "a calculated one from the Alexandria database"}, "values": {"filled_shells": {"Au 5d": {"electrons_per_atom": 9.9, "centre_eV": -4.46, "lower_mark_eV": -4.9, "upper_mark_eV": -3.8}, "Cd 4d": {"electrons_per_atom": 10.0, "centre_eV": -9.14, "lower_mark_eV": -9.4, "upper_mark_eV": -8.8}}, "states_at_the_fermi_level_per_eV_per_atom": 0.29, "mean_states_per_eV_per_atom_in_ranges_from_the_fermi_level": {"−1.5 to 0 eV": 0.3, "−0.3 to 0 eV": 0.31, "0 to 0.3 eV": 0.29, "0 to 1.5 eV": 0.27}, "shares_at_the_fermi_level_percent": {"Au 5d": 1, "Cd 4d": 1, "the rest": 98}, "states_at_the_fermi_level_per_eV_per_atom_of_its_element": {"Au 5d": 0.042, "Cd 4d": 0.004}}, "ground_state": {"method": "r²SCAN", "program": "our DFT code", "energy_above_hull_meV_per_atom": 24, "magnetic_order": "none"}, "notes_on_the_results": {"notes": ["Within 1.5 eV of the Fermi level the density of states, per eV and atom and averaged over about 0.1 eV, is highest (0.35) at −0.85 eV. Within 1.5 eV of the Fermi level it is lowest (0.23) at the lower end of that range.", "The rest of the states lies in shells that aren't named, such as most elements' outer s, or in no orbital, as between the atoms. At the Fermi level it is so large that the named shells are a poor description. Most metals' empty p shells aren't projected on, so their neighbours' counts and shares take in part of that weight.", "The remaining notes are on the crystal's structure and ground state.", "The crystal's relaxation began in space group C2/m with 12 atoms in the primitive cell, and ended within 0.03 Å of the higher symmetry of space group Immm."]}, "run_times": {"this_property": ["Our DFT code, r²SCAN single point with density of states (12 atoms, 8×8×8 k-mesh, 15×15×15 k-mesh for the density of states): 1.7 min on 16 vCPUs (Intel Xeon)."]}}